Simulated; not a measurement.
{"formula": "La2Pd4Au2Ge", "space_group": "I4/mmm", "property": "Bader charges", "method": {"name": "r²SCAN, with Bader's analysis of the density", "program": "our DFT code", "known_error": "In our tests on over 100 crystals, our DFT code's and VASP's mean charges of an element differed by 0.01 e in the median, and by about 0.3 e at most, in perchlorates, where our DFT code's match a calculation with all the electrons."}, "notes": ["A Bader charge is not an oxidation state: in a salt it's usually smaller, and in an alloy it also counts how the atoms share the space.", "Our own script averages the atoms' charges, and gives any maximum of the density on a bond between two like atoms of a non-metal or metalloid to those atoms.", "Electrons between the atoms, as in an electride, count as an atom's unless the density has a maximum there.", "The values leave out spin–orbit coupling."], "structure": {"cell": {"a": 6.298, "c": 9.225}, "sites": [["La", "4d", 0, 0.5, 0.25], ["Pd", "8h", 0.2749, 0.2749, 0], ["Au", "4e", 0, 0, 0.2846], ["Ge", "2a", 0, 0, 0]], "relaxed_in": "r²SCAN", "starting_structure": "a calculated one from the Alexandria database"}, "values": {"mean_charges_e": {"La": 1.68, "Pd": -0.53, "Au": -0.78, "Ge": 0.33}, "mean_basin_volumes_Å3": {"La": 20.7, "Pd": 20.2, "Au": 23.1, "Ge": 14.5}}, "ground_state": {"method": "r²SCAN", "program": "our DFT code", "energy_above_hull_meV_per_atom": 108, "magnetic_order": "none"}, "run_times": {"this_property": ["Our DFT code, r²SCAN single point with Bader charges (9 atoms, 8×8×8 k-mesh): 37 s on 4 vCPUs (Intel Xeon)."]}}